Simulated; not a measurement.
{"formula": "ZnMnSiO5", "space_group": "P-1", "property": "refractive index and optical absorption", "method": {"name": "r²SCAN+U by independent particles, moved to HSE06's gap, without excitons, local fields, phonons or spin–orbit coupling", "program": "dft", "known_error": "We have no test on magnets, and in our tests on 54 other crystals with direct gaps over 1.2 eV, it missed the refractive index measured below the gap by 3% on average."}, "notes": ["In a magnet one shift for all transitions is crude, and those within an ion's own shell, which colour many such crystals, are missing.", "The onsets share the error of HSE06's gap. In our tests on 44 magnetic insulators of 3d metals, HSE06 missed the measured gap, mostly an edge of absorption, by 0.7 eV on average, and was usually too wide.", "The remaining notes are on the crystal's structure and ground state.", "In our tests on oxides, the gap in r²SCAN with a U missed measured ones by 0.5 eV on average, and was about as often too wide as too narrow.", "r²SCAN+U can choose the wrong magnetic order, or give one to a crystal that really has none."], "caution": "The crystal's structure or ground state is in some doubt; see the notes after the results.", "structure": {"cell": {"a": 5.119, "b": 5.305, "c": 6.939, "alpha": 106.25, "beta": 106.08, "gamma": 102.44}, "sites": [["Zn", "2i", 0.2966, 0.6704, 0.2685], ["Mn", "1a", 0, 0, 0], ["Mn", "1b", 0, 0, 0.5], ["Si", "2i", 0.3161, 0.6623, 0.7622], ["O", "2i", 0.1167, 0.9537, 0.2636], ["O", "2i", 0.0669, 0.6583, 0.8691], ["O", "2i", 0.2504, 0.7984, 0.5773], ["O", "2i", 0.3153, 0.3434, 0.6496], ["O", "2i", 0.3719, 0.2036, 0.0523]], "relaxed_in": "r²SCAN+U (U = 1.7 eV on Mn)", "starting_structure": "a calculated one from the Alexandria database"}, "values": {"refractive_index_at_long_wavelengths": 2.13, "electronic_permittivity": 4.53, "refractive_index_at_589_nm": 2.23, "refractive_index_at_589_nm_by_polarisation": {"at 33° from a": 2.17, "at 44° from b": 2.21, "nearly perpendicular to the ab plane": 2.31}, "birefringence_at_long_wavelengths": 0.098, "birefringence_at_589_nm": 0.135, "abbe_number": 14, "onset_of_direct_absorption_at_1_per_μm_eV": 3.38, "onset_above_band_gap_eV": 0.21, "onset_of_direct_absorption_at_10_per_μm_eV": 3.52, "direct_absorption_at_589_nm_per_μm": 0, "efficiency_of_an_ideal_solar_cell_0.5_μm_thick_by_direct_absorption_percent": 1.7}, "ground_state": {"method": "r²SCAN+U", "program": "dft", "energy_above_hull_meV_per_atom": 76, "magnetic_order": "antiferromagnetic"}, "notes_on_the_results": {"notes": ["Every transition is moved up by 1.21 eV, which makes the least direct gap 3.35 eV, as in HSE06. The band gap in HSE06 is 3.17 eV, and without phonons nothing is absorbed between the two.", "The transition across r²SCAN+U's least direct gap is forbidden or nearly so: its Kane energy 2|p|²/m is under 0.01 eV. The first transition at that point whose mean Kane energy is 1 eV or more lies 1.77 eV higher.", "Some polarisation reaches 1 per μm at 3.37 eV, and at 3.48 eV all of them do, a spread of 0.12 eV. The first polarisation lies at 56° from b and the last at 25° from a, 82° apart.", "Up to 10 eV, the mean ε₂, smoothed by 0.1 eV, has peaks of 1.9 at 3.7 eV and 5.6 at 4.8 eV.", "Sunlight (AM1.5G) offers 1.1 mA/cm² above the band gap of 3.17 eV, of which a film 500 nm thick on a mirror, with no reflection at its front, absorbs 0.7 by direct transitions. With only the radiative loss of a perfect absorber with that gap, a film's efficiency would be 1.7%.", "The remaining notes are on the crystal's structure and ground state.", "The crystal's relaxation moved far from the starting structure."]}, "run_times": {"this_property": ["HSE06 single point with band energies (32 atoms, 24 k-points, bands at 5 k-points, spin-polarised): 53 s on 16 vCPUs (AMD EPYC).", "r²SCAN+U single point with independent-particle optics (32 atoms, 140 k-points, 70-point k-mesh for the optics, 222 bands, k·p interpolation between the k-points, spin-polarised): 1.9 min on 16 vCPUs (AMD EPYC).", "r²SCAN+U single point with independent-particle optics (32 atoms, 140 k-points, 1 k-point for the optics, 63 empty bands, spin-polarised): 1.8 min on 16 vCPUs (AMD EPYC).", "Together these used 74 vCPU-minutes."]}}